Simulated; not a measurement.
{"formula": "Bi12NiO20", "space_group": "C2", "property": "electronic permittivity and Born charges", "method": {"name": "HSE06 perturbation theory, with the ions held, on the structure from r²SCAN+U (U = 2.4 eV on Ni), in its magnetic order", "program": "dft", "known_error": "In our tests of HSE06 on 15 magnetic insulators, beside four in which it gave no value or didn't finish, the electronic permittivity was typically 6% from the measured one, and no crystal's mean error was much over 10%, except in two compounds of Eu, whose values were 20 and 51% too high."}, "notes": ["The indices and the reflectance, at normal incidence, hold well below the gap and above the vibrations, and the polarisability is by Clausius and Mossotti's relation. A single permittivity is a mean over directions, and the single index and the reflectance follow from the mean electronic permittivity. The principal indices are listed lowest first, and the birefringence is their spread.", "Tensors have x along a and y in the plane of a and b, and a Born tensor is that of the atom at its site's listed position, with a row for each direction of the field. An element's sites are numbered in the structure's order.", "The structure's stability wasn't tested in HSE06.", "The remaining notes are on the crystal's structure and ground state.", "The ground state's band edges weren't searched for again with spin–orbit coupling, so its gap with that may be too wide. The ground state's two gaps alone don't show whether spin–orbit coupling has inverted the bands.", "In our tests on oxides, the gap in r²SCAN with a U missed measured ones by 0.5 eV on average, and was about as often too wide as too narrow.", "r²SCAN+U can choose the wrong magnetic order, or give one to a crystal that really has none."], "caution": "Some of these results are doubtful; see the notes after them.", "values": {"electronic_permittivity": 8.99, "refractive_index": 3.0, "principal_refractive_indices": [2.521, 2.574, 3.74], "birefringence": 1.219, "reflectance_below_the_gap": 0.25, "electronic_polarisability_Å3_per_formula_unit": 91.6, "electronic_permittivity_tensor": [[12.4, 0, 3.08], [0, 6.63, 0], [3.08, 0, 7.93]], "born_charges_e": [{"site": "Bi1", "mean": 4.54, "tensor": [[3.51, 2.02, 1.2], [1.69, 5.71, -0.87], [-0.19, 0.55, 4.4]]}, {"site": "Bi2", "mean": 3.91, "tensor": [[3.88, 2.76, -1.18], [0.88, 4.88, -0.36], [0.4, 1.25, 2.97]]}, {"site": "Bi3", "mean": 3.8, "tensor": [[2.67, 0.29, -2.16], [0.18, 4.26, 0.19], [-1.11, -0.07, 4.47]]}, {"site": "Bi4", "mean": 5.12, "tensor": [[4.98, 7.86, 4.56], [-0.41, 3.99, -0.09], [0.15, 3.99, 6.4]]}, {"site": "Bi5", "mean": 6.04, "tensor": [[10.21, 2.53, -0.88], [-0.11, 4.43, 0.23], [1.58, 1.2, 3.48]]}, {"site": "Bi6", "mean": 4.52, "tensor": [[5.0, -2.62, 1.16], [-0.59, 3.5, -0.19], [0.49, -1.59, 5.04]]}, {"site": "Ni", "mean": -2.79, "tensor": [[-11.81, 0, -0.31], [0, 1.28, 0], [-6.61, 0, 2.16]]}, {"site": "O1", "mean": -2.88, "tensor": [[-4.42, 0.6, 0.75], [0.4, -1.7, 0], [-0.27, 0.23, -2.5]]}, {"site": "O2", "mean": -4.29, "tensor": [[-4.4, -0.74, -4.82], [0.64, -1.82, -0.94], [-0.27, -0.64, -6.65]]}, {"site": "O3", "mean": -2.15, "tensor": [[-0.34, -0.13, 0.22], [0.15, -3.69, -0.99], [1.22, -0.04, -2.41]]}, {"site": "O4", "mean": 0.56, "tensor": [[3.02, -0.2, 2.11], [-1.04, -0.64, -0.51], [2.64, -0.31, -0.7]]}, {"site": "O5", "mean": -3.71, "tensor": [[-5.06, -0.08, -1.98], [-0.73, -3.27, -0.35], [-2.06, 0.11, -2.78]]}, {"site": "O6", "mean": -2.41, "tensor": [[-1.67, 0.23, -0.66], [0.66, -2.89, 0.92], [-0.54, 0.4, -2.66]]}, {"site": "O7", "mean": -3.01, "tensor": [[-2.19, -0.22, -0.96], [0.97, -2.8, -0.02], [-0.22, -0.35, -4.03]]}, {"site": "O8", "mean": -2.19, "tensor": [[-1.83, 0.66, 0.36], [-0.23, -2.91, -1.06], [1.21, -0.7, -1.82]]}, {"site": "O9", "mean": -3.49, "tensor": [[-4.63, 5.19, 1.59], [0.55, -4.07, -0.29], [-0.14, 1.47, -1.76]]}, {"site": "O10", "mean": -2.98, "tensor": [[-2.82, 0.93, 0.86], [-0.08, -3.6, 0.37], [0.43, 1.4, -2.53]]}]}, "structure": {"cell": {"a": 14.282, "b": 10.22, "c": 10.158, "beta": 134.62}, "sites": [["Bi", "4c", 0.0104, 0, 0.8365], ["Bi", "4c", 0.0189, 0.3633, 0.1971], ["Bi", "4c", 0.1706, 0.6741, 0.4876], ["Bi", "4c", 0.1824, 0.0138, 0.6674], ["Bi", "4c", 0.1819, 0.7061, 0.865], ["Bi", "4c", 0.1832, 0.368, 0.6988], ["Ni", "2a", 0, 0.6914, 0], ["O", "4c", 0.0114, 0.4369, 0.6442], ["O", "4c", 0.0141, 0.9421, 0.3821], ["O", "4c", 0.0966, 0.7984, 0.208], ["O", "4c", 0.1148, 0.5979, 0.0163], ["O", "4c", 0.1274, 0.1827, 0.8802], ["O", "4c", 0.1387, 0.2063, 0.3913], ["O", "4c", 0.1944, 0.8885, 0.9982], ["O", "4c", 0.1949, 0.4978, 0.3896], ["O", "4c", 0.2494, 0.3245, 0.2374], ["O", "4c", 0.2486, 0.5584, 0.7356]], "relaxed_in": "r²SCAN+U (U = 2.4 eV on Ni)", "starting_structure": "a calculated one from the Alexandria database"}, "ground_state": {"method": "r²SCAN+U", "program": "dft", "energy_above_hull_meV_per_atom": 45, "magnetic_order": "ferromagnetic"}, "notes_on_the_results": {"notes": ["Where the gap without exact exchange is narrow or closed, as it is here, HSE06's electronic permittivity can be far off. In our test on PbS, as HSE06 relaxed it, it was 24% too low.", "Spin–orbit coupling may invert the bands, and these values, which leave it out, could then be far off.", "In HSE06, a Born tensor on Bi differs from its transpose by over 8 e, as in very few of our runs. So the electrons may be near an instability, and these values far off.", "The remaining notes are on the crystal's structure and ground state.", "The crystal's relaxation began in space group I23 with 33 atoms in the primitive cell, and didn't keep that symmetry."]}, "run_times": {"this_property": ["HSE06 single point (33 atoms, 24 k-points, spin-polarised): 27 min on 16 vCPUs (Intel Xeon).", "HSE06 DFPT permittivity and Born charges with their ground state (33 atoms, 24 k-points, further k-points of its own for the field's response, spin-polarised): 60 min on 32 vCPUs (AMD EPYC).", "Together these used 39 vCPU-hours."]}}